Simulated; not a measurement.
{"formula": "Li2IrGa", "space_group": "F-43m", "property": "Seebeck coefficient against doping and temperature", "of": {"carriers": "holes"}, "method": {"name": "Boltzmann equation at a constant relaxation time, on HSE06's bands with spin–orbit coupling, as our own script fitted them to its levels and r²SCAN's", "program": "The DFT code and BoltzTraP2 26.3.1", "known_error": "In our tests on five undoped semimetals at 300 K, it had the wrong sign in two, and missed the measured coefficients by 8 to 79 μV/K, while it gave another, Fe₂VAl, a false gap of about 1 eV. In later tests with the DFT code on ScAs and WSi₂, whose bands overlap by over 1 eV, it had the right signs, and missed their small coefficients by up to 7 μV/K. Our only test on a doped crystal whose bands overlap by over 0.1 eV in r²SCAN was Cu₃SbSe₄, which is really a semiconductor, and there it missed measured coefficients by up to 370 μV/K."}, "notes": ["Each mass is that of one parabolic band with as many holes and the same conductivity or Seebeck coefficient. Those are of the holes alone, and count the undoped crystal's own among them. The Seebeck mass is null where no such band was found.", "While one sign of carrier conducts, the coefficient depends on how the relaxation time changes with energy, and not on its length. The second set of values has scattering in proportion to the density of states, which in doped crystals missed measurements by more, nearly always falling short, and sometimes had the wrong sign. Among undoped semimetals it had the measured sign in CoSi, NbP, NbAs, TaAs and ScAs, but on r²SCAN's bands not in Fe₂VAl.", "Doping only moves the Fermi level in the static crystal's bands, which is crude at 10²¹ per cm³. Phonon drag and polarons are left out, and whether the crystal can be so doped or so heated isn't calculated."], "caution": "Some of these results are doubtful; see the notes after them.", "structure": {"cell": {"a": 5.939}, "sites": [["Li", "4a", 0, 0, 0], ["Li", "4c", 0.25, 0.25, 0.25], ["Ir", "4b", 0.5, 0.5, 0.5], ["Ga", "4d", 0.75, 0.75, 0.75]], "relaxed_in": "r²SCAN", "starting_structure": "a calculated one from the Materials Project"}, "values": {"net_doping_per_cm3": [1e+18, 1e+19, 1e+20, 1e+21], "seebeck_coefficient_microvolt_per_K": {"300 K": [-3, -3, -3, -4], "600 K": [-7, -7, -7, -8], "900 K": [-10, -10, -10, -11]}, "seebeck_coefficient_with_scattering_by_density_of_states_microvolt_per_K": {"300 K": [-3, -3, -3, -3], "600 K": [-8, -8, -8, -8], "900 K": [-11, -11, -11, -13]}, "conductivity_over_relaxation_time_1e18_per_ohm_m_s": {"300 K": [920, 920, 920, 900], "600 K": [920, 920, 920, 900], "900 K": [910, 910, 910, 890]}, "undoped_seebeck_coefficient_microvolt_per_K": {"300 K": -3, "600 K": -7, "900 K": -10}, "undoped_seebeck_coefficient_with_scattering_by_density_of_states_microvolt_per_K": {"300 K": -3, "600 K": -8, "900 K": -11}, "undoped_conductivity_over_relaxation_time_1e18_per_ohm_m_s": {"300 K": 920, "600 K": 920, "900 K": 910}, "undoped_carriers_of_each_sign_per_cm3": {"300 K": 8.8e+21, "600 K": 8.9e+21, "900 K": 8.9e+21}, "fermi_level_below_the_valence_band_top_eV": {"300 K": [4.57, 4.57, 4.58, 4.62], "600 K": [4.57, 4.57, 4.58, 4.62], "900 K": [4.57, 4.57, 4.58, 4.62]}, "conductivity_mass_in_electron_masses": {"300 K": [0.61, 0.61, 0.61, 0.63], "600 K": [0.61, 0.61, 0.61, 0.63], "900 K": [0.62, 0.62, 0.62, 0.63]}, "seebeck_mass_in_electron_masses": {"300 K": [null, null, null, null], "600 K": [null, null, null, null], "900 K": [null, null, null, null]}, "overlap_of_these_bands_eV": 5.52}, "ground_state": {"method": "r²SCAN", "program": "dft", "energy_above_hull_meV_per_atom": 0, "magnetic_order": "none"}, "notes_on_the_results": {"notes": ["The bands are r²SCAN's, corrected by a fit to HSE06's own levels at 78 k-points. Near the edges the fit misses a point that is left out of it by about 7 meV, on average.", "The bands have an overlap of 5.52 eV, against an overlap of 5.15 eV in r²SCAN with spin–orbit coupling. A narrow gap or an overlap can change much with the method, and these results with it.", "Within 0.3 eV of their top, the valence bands have maxima at Γ (one valley).", "BoltzTraP2 interpolated the bands from 701 k-points that symmetry leaves distinct, and misses further points in and around the overlap by about 3 meV.", "If the real crystal has a gap, even HSE06 may leave it too narrow or closed, since the structure was relaxed without one, which can move the bonds that set it.", "The undoped crystal's own electrons and holes change the coefficient by 10 μV/K or more up to 10²⁰ per cm³ at 300 K, up to 10²¹ at 600 K and up to 10²¹ at 900 K, and the second set's often at heavier doping and lower temperature too. Those values, of which some even have their sign reversed, hang on the overlap, and on giving electrons and holes the same relaxation time.", "The undoped values hang on the overlap, and the coefficient above all on the assumption that electrons and holes have the same relaxation time.", "No doping that was calculated gives the coefficient the carriers' own sign, so they have no power factor."]}, "run_times": {"this_property": ["r²SCAN+SOC single point with band energies, 4 runs (4 atoms, 1,024 k-points): from 9 s (bands at 10 k-points) to 17 s (bands at 35 k-points) on 4 vCPUs, summing to 53 s.", "r²SCAN+SOC single point with band energies, 3 runs (4 atoms, 1,024 k-points): from 7 s (bands at 188 k-points) to 13 s (bands at 246 k-points) on 16 vCPUs (AMD EPYC), summing to 30 s.", "Gaussian-process model of a hybrid's correction to the bands, 4 runs: 2 to 3 s each on 4 vCPUs (AMD EPYC), summing to 10 s.", "HSE06+SOC single point with band energies, 3 runs (4 atoms, 5×5×5 k-mesh, light settings): from 18 s to 26 s (both of those: bands at 20 k-points) on 16 vCPUs (AMD EPYC), summing to 66 s.", "BoltzTraP2, band interpolation and Boltzmann transport (4 atoms, 12 bands, 701 irreducible k-points): 53 s on 4 vCPUs (AMD EPYC).", "BoltzTraP2, band interpolation and search for valleys (4 atoms, 12 bands, 701 irreducible k-points): 51 s on 4 vCPUs (AMD EPYC).", "Together these used 37 vCPU-minutes."]}}